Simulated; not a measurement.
{"formula": "FeAlF5", "space_group": "Immm", "property": "band gap and magnetic moments under pressure", "method": {"name": "r²SCAN+U (U = 2.5 eV on Fe), from cells of slightly less and more volume with the shape and atoms relaxed, at 0 K", "program": "dft", "known_error": "In our tests of r²SCAN on nine mostly stiff crystals without moments, the gap's dE/d ln V was on average 1.0 eV from the measured one and its dE/dP 7 meV per GPa, though a soft crystal's error per GPa can be many times that, and those tests say nothing of a magnet's slopes."}, "notes": ["The remaining notes are on the crystal's structure and ground state.", "In our tests on five chlorides and bromides, the gap in r²SCAN with a U was up to 1.5 eV too narrow. We have tested no fluoride, whose gap may be several eV too narrow.", "r²SCAN+U can choose the wrong magnetic order, or give one to a crystal that really has none."], "caution": "Some of these results are doubtful; see the notes after them.", "structure": {"cell": {"a": 3.564, "b": 6.205, "c": 7.476}, "sites": [["Fe", "2a", 0, 0, 0], ["Al", "2c", 0.5, 0.5, 0], ["F", "2d", 0.5, 0, 0.5], ["F", "4h", 0, 0.2926, 0.5], ["F", "4i", 0, 0, 0.2605]], "relaxed_in": "r²SCAN+U (U = 2.5 eV on Fe)", "starting_structure": "a measured one from the Crystallography Open Database"}, "values": {"gap_slope_with_pressure_meV_per_GPa": -6.3, "gap_slope_with_log_volume_eV": 0.69, "least_direct_gap_slope_with_log_volume_eV": 0.62, "log_moment_slope_with_log_volume": 0.02, "hydrostatic_bulk_modulus_GPa": 109}, "ground_state": {"method": "r²SCAN+U", "program": "dft", "energy_above_hull_meV_per_atom": 16, "band_gap_eV": 3.83, "magnetic_order": "antiferromagnetic"}, "notes_on_the_results": {"notes": ["With 2% less and more volume (steps of 0.02 in ln V), and the shape and atoms relaxed, in the same magnetic order, the pressure changes by +2.29 and −2.08 GPa, which is a bulk modulus of 109 GPa. Each 1% of volume changes a by 0.25%, b by 0.52% and c by 0.23%.", "The r²SCAN+U gap changes by −13 meV when squeezed and by +14 meV when stretched, so dE/d ln V is 0.69 eV and dE/dP is −6.3 meV per GPa.", "The least direct gap changes by −12 meV when squeezed and by +13 meV when stretched, so its dE/d ln V is 0.62 eV and its dE/dP is −5.7 meV per GPa.", "The integral of the spin density's size, which is 0.57 μB per atom, changes by −0.03% when squeezed and by +0.03% when stretched, so d ln m/d ln V is 0.02.", "Its elastic constants didn't settle whether the structure is mechanically stable, and these results are for it with its symmetry kept.", "A slope of under 1 eV in the volume is within the method's error, so even its sign is unsure."]}, "run_times": {"this_property": ["r²SCAN+U relaxation in a fixed cell, 7 runs (14 atoms, 243 k-points, spin-polarised): from 11 s (1 step) to 21 s (4 steps) on 16 vCPUs (AMD EPYC), summing to 1.7 min.", "r²SCAN+U single point with band energies, 3 runs (14 atoms, 243 k-points, bands at 44 k-points, spin-polarised): 12 to 14 s each on 16 vCPUs (AMD EPYC), summing to 39 s.", "Together these used 37 vCPU-minutes."]}}